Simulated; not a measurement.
{"material": "amorphous Ta₆₆Y₂₁Al₁₃ oxide", "family": "amorphous high-κ oxides", "design": {"base": "Ta", "second": "Al", "second_percent": 13, "third": "Y", "third_percent": 21, "fourth": null, "fourth_percent": 0, "nitrogen": 0}, "nominal_atomic_percent": {"Al": 4.11, "O": 68.35, "Ta": 20.89, "Y": 6.65}, "method": "One cell of this glass, which learned potentials quenched from the melt and DFT then relaxed. One cell's values scatter about the glass's. Springs kept the hot anions from pairing. So fast a quench leaves more disorder than a real glass has, and the composition may really crystallise or unmix. VASP then calculated the cells in r²SCAN+rVV10 at one k-point, without spin. A cell counts as relaxed if no force is over 0.15 eV/Å. A learned potential proposes how the ions follow a strain or a field, and directions in which it slides are pinned. That can leave one cell's modulus a fifth too high. The moduli are Voigt's averages, an upper bound. Neighbours are counted within 1.32 times the cation's usual distance to its three nearest anions, and their means are over the cations. The mean bond length averages each kind of bond's median. The formation energy is from the elements' crystals and molecules, whose runs had their own cutoff and k-meshes, with no correction. The electrons' responses are plain r²SCAN's. The spectrum is of independent electrons on a finer mesh, with the empty bands raised by HSE06's shift. Tauc's line is fitted where α is 30,000 to 200,000 per cm, and no gap is given where it ends well below the cells' lowest transitions. The index is at 633 nm, from ε∞ in a finite field, with that spectrum's dispersion.", "check_against_measurements": {"summary": "Against measurements on dense films and bulk glasses of oxides and oxynitrides, this method's mean error, and its root-mean-square error in a change, were: density 1% low and 5% (45 cases); Young's modulus 18% low and 21% (29 cases); index 1% high and 3% (34 cases); dielectric constant κ 3% low and 37% (76 cases); Tauc gap 13% low and 23% (31 cases, and 1 with no value). Over amorphous materials of all sorts, they were 1% high and 2% for 50 bond lengths, and 1% high and 13% for 53 coordination numbers. No formation energy or thermal conductivity was compared.", "properties": {"density": {"bar": "met", "least_change_taken_as_resolved": "12%"}, "Young's modulus": {"bar": "missed, with an error in a change of 21% (23% among films), against a bar of 11% and 64% for predicting no change", "least_change_taken_as_resolved": "26%"}, "refractive index": {"bar": "missed, with an error in a change of 4.1% among films, against a bar of 3.5% and 19% for predicting no change", "least_change_taken_as_resolved": "7%"}, "dielectric constant κ": {"bar": "missed, with an error in a change of 37% (45% among films), against a bar of 15% and 90% for predicting no change", "least_change_taken_as_resolved": "57%"}, "Tauc gap": {"bar": "missed, with an error in a change of 23%, against a bar of 9% and 39% for predicting no change", "least_change_taken_as_resolved": "26%"}, "mean bond length": {"bar": "missed, with an error in a change of 2.7% among films, against a bar of 2% and 22% for predicting no change", "least_change_taken_as_resolved": "4%"}, "mean coordination number": {"bar": "missed, with an error in a change of 13% (15% among films), against a bar of 10% and 69% for predicting no change", "least_change_taken_as_resolved": "17%"}}}, "atoms_in_the_cell": {"Al": 5, "O": 69, "Ta": 21, "Y": 6}, "density_g_per_cm3": 7.084, "youngs_modulus_gpa": 115.029, "mean_coordination": 5.875, "mean_bond_length_angstrom": 2.03, "formation_energy_ev_per_atom": -3.234, "static_dielectric_constant": 18.887, "refractive_index": 2.059, "tauc_gap_ev": 4.822, "bulk_modulus_gpa": 89.065, "shear_modulus_gpa": 44.767, "electronic_dielectric_constant": 4.086, "hse06_gap_between_levels_at_gamma_ev": 4.918, "failures": [], "structure_from_the_learned_potential": {"cubic_cell_side_angstrom": 11.136, "positions_angstrom": {"Al": [[6.231, 8.242, 6.725], [3.611, 3.698, 9.739], [2.812, 6.225, 8.616], [5.609, 5.99, 8.872], [9.232, 4.908, 2.204]], "O": [[2.059, 10.108, 2.127], [10.453, 10.825, 6.576], [9.437, 4.326, 6.047], [8.492, 8.721, 1.392], [1.879, 4.431, 1.326], [5.628, 6.721, 7.266], [10.773, 5.709, 9.548], [6.523, 5.973, 10.363], [2.267, 8.645, 5.681], [3.193, 2.047, 9.252], [0.665, 6.756, 0.54], [4.122, 0.408, 3.966], [7.227, 4.711, 8.112], [5.916, 10.139, 2.694], [5.531, 9.651, 7.557], [4.043, 6.623, 4.531], [0.579, 1.732, 7.875], [8.965, 10.452, 3.343], [11.042, 0.947, 2.058], [1.372, 0.235, 4.535], [3.066, 1.317, 1.429], [8.272, 10.183, 8.274], [6.097, 8.658, 10.615], [5.38, 0.766, 6.264], [2.039, 2.621, 3.221], [5.984, 7.048, 1.873], [4.383, 4.795, 2.652], [4.0, 3.174, 5.314], [7.681, 10.329, 5.898], [0.713, 5.738, 5.045], [6.567, 3.355, 5.711], [3.047, 8.062, 0.521], [7.847, 1.629, 7.236], [5.022, 2.361, 2.81], [4.479, 4.652, 8.516], [7.449, 3.296, 10.814], [4.289, 3.638, 0.245], [2.265, 0.212, 6.986], [7.536, 8.292, 3.801], [4.204, 7.149, 9.364], [7.911, 3.735, 2.506], [8.096, 5.864, 1.077], [2.809, 6.074, 6.806], [1.14, 2.976, 5.787], [9.397, 3.229, 8.626], [8.334, 0.854, 1.283], [6.433, 0.726, 9.372], [9.984, 8.501, 5.154], [7.077, 1.142, 4.049], [0.449, 2.993, 10.456], [0.221, 9.076, 11.007], [6.501, 5.859, 4.544], [3.287, 10.124, 9.286], [9.237, 0.83, 10.152], [1.599, 7.456, 9.033], [7.937, 7.928, 6.843], [5.879, 1.266, 0.76], [8.883, 7.415, 10.195], [10.444, 8.45, 8.164], [4.341, 10.28, 0.578], [2.249, 4.884, 9.725], [10.153, 1.91, 5.044], [5.505, 8.762, 5.104], [0.747, 0.38, 9.956], [1.888, 7.375, 3.156], [9.628, 6.4, 3.135], [10.893, 8.943, 2.395], [10.112, 4.5, 0.682], [10.399, 3.841, 3.245]], "Ta": [[1.479, 8.327, 1.632], [10.598, 1.934, 9.374], [5.276, 2.018, 4.761], [6.796, 0.024, 7.654], [0.691, 4.89, 11.102], [11.005, 4.054, 5.002], [9.453, 8.192, 3.396], [2.26, 6.934, 5.125], [8.019, 3.473, 6.994], [4.754, 0.356, 1.934], [4.202, 8.857, 10.422], [7.432, 1.469, 10.864], [5.786, 7.262, 3.737], [2.247, 0.522, 8.858], [3.37, 3.432, 2.006], [9.303, 9.202, 6.9], [7.272, 10.367, 4.045], [1.624, 0.81, 2.73], [7.458, 7.561, 0.329], [11.062, 7.648, 9.769], [0.432, 1.054, 5.982]], "Y": [[9.017, 1.94, 3.097], [3.795, 10.274, 5.778], [4.881, 5.032, 6.071], [8.648, 5.06, 9.981], [6.232, 4.578, 1.333], [9.945, 10.473, 0.914]]}}, "structure_relaxed_by_dft": {"cubic_cell_side_angstrom": 10.931, "positions_angstrom": {"Al": [[6.3, 7.896, 6.573], [3.67, 3.606, 9.926], [2.942, 5.774, 8.276], [5.718, 5.622, 8.39], [9.078, 4.886, 2.168]], "O": [[2.471, 9.9, 2.084], [10.249, 0.404, 7.207], [8.971, 4.723, 5.852], [8.491, 8.63, 1.249], [1.604, 4.106, 1.385], [5.698, 6.287, 6.729], [10.609, 5.417, 9.213], [6.624, 6.081, 9.814], [2.135, 8.42, 5.515], [3.357, 1.908, 9.515], [0.8, 6.498, 0.358], [3.861, 0.384, 4.009], [7.077, 4.403, 7.949], [5.584, 9.664, 2.687], [5.544, 9.133, 7.638], [4.085, 7.06, 4.226], [1.06, 2.061, 7.933], [8.728, 10.284, 3.368], [10.918, 0.867, 1.949], [0.771, 0.21, 4.581], [3.026, 1.421, 1.701], [8.19, 9.859, 8.291], [6.12, 8.645, 10.262], [5.328, 0.488, 6.306], [1.799, 2.364, 3.524], [5.698, 7.137, 1.484], [2.955, 4.842, 3.738], [3.877, 2.847, 5.777], [7.732, 10.227, 5.895], [0.48, 5.953, 5.028], [6.454, 3.196, 5.485], [3.135, 7.977, 0.158], [7.576, 1.544, 7.305], [4.836, 3.055, 3.248], [4.398, 4.477, 8.554], [7.108, 3.23, 10.711], [4.129, 3.835, 0.719], [2.236, 0.409, 6.722], [7.523, 8.098, 3.652], [4.283, 6.961, 8.828], [7.887, 3.57, 2.533], [7.801, 5.777, 1.11], [2.918, 5.8, 6.427], [0.993, 3.259, 5.82], [9.353, 3.152, 8.205], [8.247, 0.806, 1.315], [6.167, 0.534, 9.429], [9.941, 8.632, 5.016], [6.75, 1.042, 3.921], [0.148, 2.72, 10.256], [0.426, 8.82, 10.666], [6.163, 5.634, 3.665], [3.256, 9.874, 8.553], [8.879, 0.835, 9.912], [1.704, 7.016, 8.637], [8.03, 7.686, 6.763], [5.65, 1.223, 1.174], [8.962, 7.232, 9.968], [10.538, 8.452, 7.933], [4.192, 10.231, 0.064], [2.218, 4.599, 9.576], [9.674, 2.244, 5.338], [5.713, 8.752, 5.087], [0.733, 0.245, 9.7], [1.841, 7.172, 2.869], [9.576, 6.444, 2.947], [0.012, 9.017, 2.226], [9.823, 4.473, 0.628], [10.264, 3.861, 3.213]], "Ta": [[1.576, 8.069, 1.281], [10.272, 1.668, 8.922], [4.984, 1.784, 4.831], [6.708, 10.858, 7.719], [0.629, 4.517, 10.767], [10.58, 4.273, 4.986], [9.459, 8.264, 3.201], [2.221, 6.737, 4.824], [7.904, 3.325, 6.686], [4.341, 10.878, 1.749], [4.309, 8.654, 9.71], [7.107, 1.402, 10.888], [5.707, 7.405, 3.319], [2.271, 0.657, 8.704], [2.996, 3.449, 2.476], [9.222, 9.085, 6.78], [7.016, 10.118, 4.108], [1.551, 0.57, 2.876], [7.396, 7.436, 0.167], [0.073, 7.34, 9.425], [0.522, 1.401, 6.073]], "Y": [[8.936, 1.809, 3.167], [3.713, 9.798, 6.114], [4.722, 4.853, 5.285], [8.49, 4.847, 9.75], [6.105, 4.389, 1.696], [9.907, 10.345, 0.561]]}}, "run_times": ["melt and quench on the learned potential PET-MAD-S 1.6 (with VASP's single points, to correct its pressure), 6 runs (101 to 102 atoms): 7,457 to 8,630 s each on 4 vCPUs (AMD EPYC).", "r²SCAN+rVV10 relaxation in VASP, 6 runs (101 to 102 atoms): 403 to 1,710 s each on 16 vCPUs (AMD EPYC, Intel Xeon).", "r²SCAN response to a field in VASP, 4 runs (101 atoms): 963 to 2,849 s each on 16 vCPUs (AMD EPYC, Intel Xeon).", "r²SCAN+rVV10 force constants in VASP, 4 runs (101 atoms): 420 to 1,000 s each on 16 vCPUs (AMD EPYC, Intel Xeon).", "r²SCAN+rVV10 elastic constants in VASP, 6 runs (101 to 102 atoms): 930 to 1,485 s each on 16 vCPUs (AMD EPYC).", "HSE06 levels in VASP, 4 runs (101 atoms): 252 to 333 s each on 16 vCPUs (AMD EPYC).", "r²SCAN optical spectrum in VASP, 4 runs (101 atoms): 557 to 1,455 s each on 16 vCPUs (AMD EPYC)."]}